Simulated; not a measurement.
{"formula": "Hg3CrO5", "space_group": "Pca2_1", "property": "orbital make-up of the electronic states", "method": {"name": "r²SCAN+U (U = 1 eV on Cr), with Löwdin's projections of the states", "program": "our DFT code", "known_error": "In our tests on eleven compounds of Cr to Ni, VASP's U, which acts on other orbitals than our DFT code's, gave the d states 1 to 9 points more of the valence edge, in one made the lowest empty state another band's, and moved the d states' centre up by up to 0.4 eV and the anion's p down by up to 0.6 in the five where those were compared, while another choice of orbitals often changes a share by 10 to 60% of itself."}, "notes": ["Our DFT code projects the states on free atoms' orbitals, made orthogonal by Löwdin's method, and our own script averages over energy, so counts and shares are approximate.", "A shell's centre is the mean energy of the middle 80% of its filled states, over all its element's atoms, and its marks are the means around their 10% and 90% points. Its count includes its share of the bonds, so a formally empty shell has one too.", "What a shell has below the lowest energy that is counted, as in the 2s bands of N, O and F, is left out, so its count can be short.", "Energies are from the valence-band top, and states are counted down to −12 eV, or −17 for Hg 5d. A shell may have gaps between its marks, so its centre is a mean and needn't be a level. Weight in a distant band can pull a mark far out, and the centre too.", "The U lowers the filled states of the shell that it acts on and raises the empty ones, so these figures depend on its size.", "The shares of the highest filled and the lowest empty state are means over any states that are degenerate with them. Those within 0.3 eV can differ, since a flatter band nearby can outweigh that state.", "These states are calculated without spin–orbit coupling, which would split Hg 5d.", "The remaining notes are on the crystal's structure and ground state.", "In our tests on oxides, the gap in r²SCAN with a U missed measured ones by 0.5 eV on average, and was about as often too wide as too narrow."], "caution": "Some of these results are doubtful; see the notes after them.", "structure": {"cell": {"a": 11.522, "b": 9.437, "c": 10.45}, "sites": [["Hg", "4a", 0.09, 0.2495, 0], ["Hg", "4a", 0.0866, 0.5792, 0.1752], ["Hg", "4a", 0.0886, 0.6673, 0.8417], ["Hg", "4a", 0.136, 0.8418, 0.1538], ["Hg", "4a", 0.1172, 0.9367, 0.8154], ["Hg", "4a", 0.2443, 0.267, 0.251], ["Cr", "4a", 0.1347, 0.0552, 0.5003], ["Cr", "4a", 0.1465, 0.5524, 0.5028], ["O", "4a", 0.0176, 0.9929, 0.5732], ["O", "4a", 0.0278, 0.5117, 0.4156], ["O", "4a", 0.0925, 0.3449, 0.1776], ["O", "4a", 0.1104, 0.1679, 0.82], ["O", "4a", 0.1246, 0.2255, 0.4917], ["O", "4a", 0.1341, 0.493, 0.6517], ["O", "4a", 0.1449, -0.0061, 0.354], ["O", "4a", 0.1534, 0.7223, 0.5091], ["O", "4a", 0.2339, 0.4937, 0.9337], ["O", "4a", 0.2448, 0.0213, 0.0865]], "relaxed_in": "r²SCAN+U (U = 1 eV on Cr)", "starting_structure": "a calculated one from the Materials Project"}, "values": {"filled_shells": {"Hg 5d": {"electrons_per_atom": 9.8, "centre_eV": -5.24, "lower_mark_eV": -6.5, "upper_mark_eV": -3.5}, "Cr 3d": {"electrons_per_atom": 3.9, "centre_eV": -4.09, "lower_mark_eV": -5.5, "upper_mark_eV": -2.6}, "O 2p": {"electrons_per_atom": 4.8, "centre_eV": -2.68, "lower_mark_eV": -5.6, "upper_mark_eV": -0.9}}, "shares_within_0.3_eV_of_the_valence_band_top_percent": {"O 2p": 42, "Hg 5d": 6, "Cr 3d": 2, "the rest": 50}, "shares_within_0.3_eV_of_the_conduction_band_bottom_percent": {"Cr 3d": 31, "O 2p": 24, "Hg 5d": 4, "the rest": 41}, "shares_of_the_highest_filled_state_percent": {"O 2p": 39, "Hg 5d": 5, "Cr 3d": 3, "the rest": 53}, "shares_of_the_lowest_empty_state_percent": {"O 2p": 17, "Cr 3d": 15, "Hg 5d": 6, "the rest": 62}}, "ground_state": {"method": "r²SCAN+U", "program": "our DFT code", "energy_above_hull_meV_per_atom": 5, "magnetic_order": "none"}, "notes_on_the_results": {"notes": ["The rest of the states lies in shells that aren't named, such as most elements' outer s, or in no orbital, as between the atoms. At the valence-band top and conduction-band bottom it is so large that the named shells are a poor description. Most metals' empty p shells aren't projected on, so their neighbours' counts and shares take in part of that weight."]}, "run_times": {"this_property": ["Our DFT code, r²SCAN+U single point with density of states (72 atoms, 3×3×3 k-mesh, 180-point k-mesh for the density of states): 12 min on 32 vCPUs (Intel Xeon)."]}}